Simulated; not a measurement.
{"formula": "La3ScSi2", "space_group": "Immm", "property": "magnetic ground state among collinear orders", "method": {"name": "r²SCAN", "program": "dft", "known_error": "On metals with no moment on V to Ni or in an f shell in our tests, it told rightly whether a magnet has a net moment or is an antiferromagnet in 4 of 7, gave moments to 7 of 18 that have no magnetic order, and made weak magnets' moments several times too large. Its competing phases and elements may have used any of our builds. Put on one zero, their energies agreed within 0.13 meV per atom in nine of ten, but about one magnetic run in fifty ended in another state."}, "notes": ["The moments are spins alone, and a site's is that within a sphere whose radius is about 0.4 of its atom's shortest bond.", "A label such as La1 counts that element's sites, in the structure's order.", "The polarisation is averaged over about 0.1 eV."], "caution": "Some of these results are doubtful; see the notes after them.", "values": {"magnetic_order": "ferromagnetic", "kind_of_order_is_decided_in_this_method": true, "net_moment_μB_per_formula_unit": 2.04, "magnetisation_T": 0.14, "site_moments_μB": {"La1": 0.19, "La2": 0.22, "Sc": 0.34, "Si": -0.05}, "spin_polarisation_at_fermi_level_percent": 15, "list_of_orders": [{"order": "parallel spins", "energy_meV_per_magnetic_atom": 0}, {"order": "another order (0.2 μB on only 1/3 of the La)", "energy_meV_per_magnetic_atom": 13.2}, {"order": "spins opposed in all of the Sc–Sc pairs at 4.36 Å (no moment on La)", "energy_meV_per_magnetic_atom": 15.8}, {"order": "no moments", "energy_meV_per_magnetic_atom": 18.7}]}, "structure": {"cell": {"a": 4.361, "b": 4.675, "c": 16.45}, "sites": [["La", "2a", 0, 0, 0], ["La", "4j", 0.5, 0, 0.1806], ["Sc", "2c", 0.5, 0.5, 0], ["Si", "4j", 0.5, 0, 0.3739]], "relaxed_in": "r²SCAN", "starting_structure": "a calculated one from the Alexandria database"}, "ground_state": {"method": "r²SCAN", "program": "dft", "energy_above_hull_meV_per_atom": 73}, "notes_on_the_results": {"notes": ["By their coarse meshes of k-points, the list's energies can be several meV off.", "DFT often gives a metal weak moments that the real one lacks, so this one's may not be real.", "This is the lowest state found from 12 collinear starts. The list's distances and energies, per La or Sc atom, are from rougher runs with fewer k-points, on the structure relaxed from parallel spins. With the full k-points, and relaxed only where that promised a gain, the best other state lies 14.2 meV per La or Sc atom higher."]}}